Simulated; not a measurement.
{"formula": "LuTaO4", "space_group": "C2/c", "property": "point defect", "of": {"defect": "Ti on Ta's site"}, "method": {"name": "HSE06 supercell at one k-point, with the atoms held where r²SCAN left them after a search in PBEsol, and corrected for its size", "program": "VASP 6.6.1, with our DFT code for the band gap and the permittivities, and pydefect 0.10.1 for the correction", "known_error": "Only two deep acceptors' levels were checked, which were 0.06 and 0.13 eV deeper than measured; it binds localised holes less deeply than our study in r²SCAN, by up to 2 eV in the widest gaps."}, "notes": ["Charges from +1 to −2 were calculated, in a supercell of 60 atoms whose images lie 9.7 Å apart. There, at one mean-value k-point, away from Γ, VASP relaxed nine defect structures with PBEsol, and then, with r²SCAN, the best at each charge that the defect held. A relaxation stops, often at its first step in the second functional, once it is predicted to gain under 4 meV more in the first or 8 meV in the second, and that gain is counted. One that runs out of steps may have up to 50 meV left. The size correction (after Kumagai and Oba) uses a static permittivity of 14 to 29 by axis.", "Where Ti has a partly filled d or f shell, its levels are less sure, since its structures and spins are r²SCAN's, and a hybrid too can misplace such a shell.", "This Ti has no valence electron left to give once the defect's charge is −1, so at +1 the further holes are on the host's atoms, some of which may have formed a new bond. Only the nearest neighbours are listed, so longer bonds may be left out.", "The remaining notes are on the crystal's structure and ground state.", "In a wide-gap oxide of Ti, V, Nb, Ta, Mo or W, the gap in r²SCAN is typically 0 to 15% below the measured edge of absorption, by our tests."], "caution": "Some of these results are doubtful; see the notes after them.", "structure": {"cell": {"a": 6.918, "b": 10.831, "c": 5.025, "beta": 131.04}, "sites": [["Lu", "4e", 0, 0.1314, 0.25], ["Ta", "4e", 0, 0.6033, 0.25], ["O", "8f", 0.1612, 0.2887, 0.6608], ["O", "8f", 0.246, 0.4684, 0.2173]], "relaxed_in": "r²SCAN", "starting_structure": "a calculated one from the Materials Project"}, "values": {"host_band_gap_eV": 5.72, "stable_charges": [1, -1, -2], "further_charges_may_be_stable": true, "transition_levels": [{"charges": "+1/-1", "above_valence_band_eV": 0.95, "below_conduction_band_eV": 4.77}, {"charges": "-1/-2", "above_valence_band_eV": 4.94, "below_conduction_band_eV": 0.78}]}, "ground_state": {"method": "r²SCAN", "program": "our DFT code", "energy_above_hull_meV_per_atom": 0, "magnetic_order": "none"}, "notes_on_the_results": {"notes": ["VASP then ran HSE06 on four of the defect's structures and on the perfect cell, with the atoms held. Those are the states that were stable in r²SCAN or might become so, and the hybrid hasn't tested any other charge. The valence-band top is the perfect cell's highest level, moved by r²SCAN's step from its k-point to the true top, and the gap of 5.7 eV is HSE06's by our DFT code. These values leave out spin–orbit coupling, which narrows the ground state's gap by 0.05 eV.", "As the Fermi level rises through the gap, the defect's charge goes from +1 to −1, then −2. (+1/−1) lies 0.95 eV above the valence-band top and 4.77 eV below the conduction-band bottom. It takes more than one electron at once, but there the charge 0 lies 0.04 eV higher, so near that a negative U isn't shown. (−1/−2) lies 4.94 eV above the valence-band top and 0.78 eV below the conduction-band bottom.", "Counting from the valence-band top, the study from r²SCAN's energies, in the same gap, has (+1/0) unsettled at 0.59 eV; (0/−1) at 1.03 eV; (−1/−2) at 5.18 eV. That study's energy at a charge of 0 isn't plain r²SCAN's, whose self-interaction tends to spread a carrier. The trapped hole's energy is taken from its orbital, as calculated in the same structure without that carrier.", "At a charge of −1, it has 4 O at 1.81 to 1.94 Å, where Ta had 4 O at 1.86 to 1.94 Å. At a charge of −2, with one unpaired electron and 95% of the atoms' spin on one Ti, it has 4 O at 1.91 to 2.03 Å, where Ta had 4 O at 1.86 to 1.94 Å. At a charge of +1, it has 6 O at 1.88 to 2.03 Å, where Ta had 4 O at 1.86 to 1.94 Å, and lies 0.4 Å off the site, and 2 O atoms have moved 0.7 Å off their sites.", "At a charge of +1, HSE06 leaves a force of 0.7 eV/Å, net of any in the perfect cell, on an atom, so that state might gain up to some tenths of an eV by relaxing. With self-interaction taken out, the study in r²SCAN traps a hole 1.03 eV from the valence-band top, at a charge of 0. Methods can differ by half an eV or more on such a carrier, even on one structure.", "In the study in r²SCAN, the last electron at a charge of −2 is bound hardly more deeply, if at all, than one that traps itself in the perfect crystal, which gains 0.64 eV with its self-interaction avoided. So it may belong or pass to the host, and that charge may not be stable. In such a compound of Ta, HSE06's gap may be too wide as well as too narrow, and the levels' depths err with it.", "Another form of this crystal is 3 meV per atom lower, so this one may be unstable to a distortion that this supercell can't hold."]}, "run_times": {"this_property": ["Our DFT code, r²SCAN single point (12 atoms, 75 k-points): 8 s on 4 vCPUs (AMD EPYC).", "Our DFT code, HSE06 single point with band energies (12 atoms, 45 k-points, bands at 4 k-points): 45 s on 16 vCPUs (AMD EPYC).", "Our DFT code, r²SCAN single point with band energies (12 atoms, 147 k-points, bands at 4 k-points): 12 s on 4 vCPUs (AMD EPYC).", "Our DFT code, r²SCAN DFPT Γ-point phonons, permittivity and Born charges with their ground state (12 atoms, 75 k-points, further k-points of its own for the field's response): 20 s on 16 vCPUs (AMD EPYC).", "pydefect, finite-size charge corrections, 20 runs: 2 to 4 s each on 4 vCPUs (AMD EPYC), summing to 54 s.", "Its runs, timed or not, include those on the perfect crystal, and the semilocal search for the defect's structures."]}}